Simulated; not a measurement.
{"formula": "K2Al(SO4)F3", "space_group": "Pbcn", "property": "refractive index and optical absorption", "method": {"name": "r²SCAN by independent particles, moved to HSE06's gap, without excitons, local fields, phonons or spin–orbit coupling", "program": "dft", "known_error": "In our tests on 54 crystals with direct gaps over 1.2 eV, it missed the refractive index measured below the gap by 3% on average, while Abbe numbers were about a quarter too high, and absorption near the edge was often only half the measured."}, "notes": ["The onsets share the error of HSE06's gap. In our tests on 19 crystals other than halides to which it gave over 6 eV, HSE06 missed the measured gap, mostly an edge of absorption, by 0.65 eV on average, and was usually too narrow.", "The remaining notes are on the crystal's structure and ground state.", "The gap in r²SCAN is typically 20 to 30% too narrow, by our tests."], "structure": {"cell": {"a": 10.84, "b": 8.343, "c": 6.842}, "sites": [["K", "8d", 0.1971, 0.3214, 0.1989], ["Al", "4a", 0, 0, 0], ["S", "4c", 0, 0.69, 0.25], ["O", "8d", 0.0538, 0.2033, 0.5938], ["O", "8d", 0.1004, 0.405, 0.8309], ["F", "4c", 0, 0.0852, 0.25], ["F", "8d", 0.1565, 0.0543, 0.9764]], "relaxed_in": "r²SCAN", "starting_structure": "a measured one from the Crystallography Open Database"}, "values": {"refractive_index_at_long_wavelengths": 1.47, "electronic_permittivity": 2.18, "refractive_index_at_589_nm": 1.48, "refractive_index_at_589_nm_by_polarisation": {"along a": 1.49, "along b": 1.48, "along c": 1.48}, "birefringence_at_long_wavelengths": 0.009, "birefringence_at_589_nm": 0.01, "abbe_number": 100, "onset_of_direct_absorption_at_1_per_μm_eV": 9.32, "onset_above_band_gap_eV": 1.35, "onset_of_direct_absorption_at_10_per_μm_eV": 9.99, "direct_absorption_at_589_nm_per_μm": 0, "efficiency_of_an_ideal_solar_cell_0.5_μm_thick_by_direct_absorption_percent": 0.0}, "measured": ["Measured on K2AlSO4F3 (phase not stated): refractive index 1.445 (at 589 nm, only one index listed)."], "ground_state": {"method": "r²SCAN", "program": "dft", "energy_above_hull_meV_per_atom": 0, "magnetic_order": "none"}, "notes_on_the_results": {"notes": ["Every transition is moved up by 1.13 eV, which makes the least direct gap 7.96 eV, as in HSE06. That is also its band gap.", "The transition across r²SCAN's least direct gap, at Γ, is forbidden or nearly so: its Kane energy 2|p|²/m is under 0.01 eV. The first transition at that point whose mean Kane energy is 1 eV or more lies 1.35 eV higher.", "Direct absorption that is under 1 per μm, but can still matter in a thick piece, begins at the least direct gap of 7.96 eV.", "Some polarisation reaches 1 per μm at 9.30 eV, and at 9.41 eV all of them do, a spread of 0.10 eV. By axis, it is first reached at 9.37 eV along a, 9.30 eV along b and 9.41 eV along c.", "Up to 15 eV, the mean ε₂, smoothed by 0.1 eV, has peaks of 2.3 at 11.2 eV, 2.0 at 12.4 eV and 2.1 at 13.3 eV."]}, "run_times": {"this_property": ["HSE06 single point with band energies (44 atoms, 12 k-points, bands at 6 k-points): 36 s on 16 vCPUs (AMD EPYC).", "r²SCAN single point with independent-particle optics (44 atoms, 36 k-points, 294 bands, k·p interpolation between the k-points): 70 s on 16 vCPUs (AMD EPYC).", "r²SCAN single point with independent-particle optics (44 atoms, 36 k-points, 1 k-point for the optics, 98 empty bands): 23 s on 16 vCPUs (AMD EPYC).", "Together these used 34 vCPU-minutes."]}}